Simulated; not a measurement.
{"formula": "BaCrO3", "space_group": "P6_3/mmc", "property": "relaxed structure and formation energy", "method": {"name": "r²SCAN+U (U = 1 eV on Cr)", "program": "dft", "known_error": "On oxides and halides with a U in our tests, it missed measured formation enthalpies by 0.03 eV per atom and volumes by 1% on average. Its competing phases and elements may have used one too. Put on one zero, their energies agreed within 0.13 meV per atom in nine of ten, but about one magnetic run in fifty ended in another state."}, "notes": ["A learned potential took the relaxation's first steps, and DFT finished it. No distortion of lower symmetry was looked for, except any that an order of spins or orbitals brings, so the crystal may be unstable against one.", "The hull is built from a list of measured and predicted phases of these elements, in the same method. Most of those were relaxed by a learned potential and then loosely by DFT, which in a few left the potential's cell as it was.", "The energies of the metals with a U, and of O₂, F₂ and Cl₂, each have a shift that is fitted to measured formation enthalpies.", "A label such as Ba1 counts that element's sites, in the structure's order.", "The formation energy is relative to bcc Ba, Cr's fitted energy and O₂'s fitted energy.", "The relaxed crystal is itself among the listed phases, one from the Materials Project.", "r²SCAN+U can choose the wrong magnetic order, or give one to a crystal that really has none."], "caution": "Some of these results are doubtful; see the notes after them.", "structure": {"cell": {"a": 5.641, "c": 13.68}, "sites": [["Ba", "2b", 0, 0, 0.25], ["Ba", "4f", "1/3", "2/3", 0.0931], ["Cr", "2a", 0, 0, 0], ["Cr", "4f", "1/3", "2/3", 0.6534], ["O", "6h", 0.5213, 0.0426, 0.25], ["O", "12k", 0.1709, 0.3418, 0.5822]], "relaxed_in": "r²SCAN+U (U = 1 eV on Cr)", "before_relaxation": {"source": "a calculated one from the Materials Project", "space_group": "P6_3/mmc", "cell": {"a": 5.728, "c": 13.952}, "sites": [["Ba", "2b", 0, 0, 0.25], ["Ba", "4f", "1/3", "2/3", 0.092], ["Cr", "2a", 0, 0, 0], ["Cr", "4f", "1/3", "2/3", 0.6543], ["O", "6h", 0.5206, 0.0412, 0.25], ["O", "12k", 0.1698, 0.3396, 0.5817]]}}, "values": {"formation_energy_eV_per_atom": -2.595, "energy_above_hull_meV_per_atom": 65, "band_gap_eV": 0.0, "states_at_fermi_level_per_eV_per_atom": 0.2, "unenhanced_sommerfeld_coefficient_mJ_per_K2_per_mol_of_atoms": 0.46, "density_g_per_cm3": 6.27, "volume_Å3_per_atom": 12.57, "magnetic_order": "ferrimagnetic", "kind_of_order_is_decided_in_this_method": false, "net_moment_μB_per_formula_unit": 0.0, "dimensions_of_bonding": 3, "is_polar": false, "nearest_neighbours_Å": {"Cr–O": 1.86, "Ba–O": 2.82}, "neighbours": {"Ba1": "12 O (6 at 2.83 and 6 at 2.84 Å) [BaO₁₂ anticuboctahedron]", "Ba2": "12 O (6 at 2.82, 3 at 2.83 and 3 at 2.88 Å) [BaO₁₂ cuboctahedron]", "Cr1": "6 O at 2.01 Å [CrO₆ octahedron]", "Cr2": "6 O (3 at 1.86 and 3 at 1.94 Å) [CrO₆ octahedron, angles 79 to 95°]", "O1": "2 Cr at 1.94 Å (86° apart) and 4 Ba at 2.83 Å", "O2": "2 Cr at 1.86 and 2.01 Å (178° apart) and 4 Ba (2 at 2.82, 1 at 2.84 and 1 at 2.88 Å)"}, "shortest_distances_of_other_pairs_Å": {"Cr–Cr": 2.64, "Ba–Cr": 3.36, "Ba–Ba": 3.9}, "lowest_mixture_of_other_formulas": [{"formula": "Ba3Cr2O8", "space_group": "C2", "share_of_atoms": 0.65, "formation_energy_eV_per_atom": -2.686, "structure_is_from": "the Materials Project"}, {"formula": "BaCr2O4", "space_group": "Pmmn", "share_of_atoms": 0.35, "formation_energy_eV_per_atom": -2.611, "structure_is_from": "the Materials Project"}], "energy_above_that_mixture_meV_per_atom": 65}, "measured": ["The measured magnetic order is ferrimagnetic, at low temperature (quoted by Arévalo-López and Attfield, Journal of Solid State Chemistry, 2015).", "The measured Curie temperature is 192 K (quoted by Arévalo-López and Attfield, Journal of Solid State Chemistry, 2015).", "A real order can be non-collinear, or repeat over a longer distance than any of the few arrangements that are calculated."], "notes_on_the_results": {"notes": ["The states at the Fermi level are averaged over about 0.1 eV. Its bands overlap so little that this average may be what gives it most of them, so they and the Sommerfeld coefficient are only rough.", "Another order lies about as low in the rougher runs, and the net moment is small, so the kind of order isn't decided.", "Through its 12 O, Ba1 shares faces with 6 Ba and 8 Cr, and corners with 12 Ba. Through its 12 O, Ba2 shares faces with 7 Ba and 7 Cr, and corners with 9 Ba and 3 Cr. Through its 6 O, Cr1 shares faces with 8 Ba, and corners with 6 Cr (Cr–O–Cr 178°). Through its 6 O, Cr2 shares faces with 7 Ba and 1 Cr, and corners with 3 Ba and 3 Cr (Cr–O–Cr 178°).", "Another structure of this formula, one built by analogy with a form of BaMnO₃, in space group C2/m, lies 4 meV per atom below the crystal, which counts as a tie, and its volume is about 4% larger.", "The Cr ions lie on a symmetry axis and, by a rough count from the net moment, may have their d level partly filled, and no run started from a Jahn–Teller distortion that alternates from ion to ion. So r²SCAN+U could have missed a gap that needs such a distortion, or an order of the orbitals or charges.", "Occupations of the d shells' natural orbitals, out of 1 for each spin, with U = 1 eV on Cr: Cr1, majority 0.97 × 3, 0.29 × 2 and minority 0.23 × 2, 0.13 × 2, 0.11; Cr2, majority 0.86 × 2, 0.41 × 3 and minority 0.35 × 2, 0.26, 0.21 × 2.", "The electrons with a U may settle in several states, and this is the lowest that a search found in this cell.", "It has no gap, as the valence and conduction bands overlap, by at least 0.19 eV.", "The crystal comes out as a metal with its U, which suits insulators: a U favours moments, and an order of charges or orbitals that would open a gap can be missed."]}, "run_times": {"relaxation_and_ground_state": ["The learned potential PET-OMat, first guess at the structure, which DFT may not use (30 atoms): 9 s on 4 vCPUs (AMD EPYC).", "r²SCAN+U single point, 11 runs (30 atoms): from 17 s (32 k-points, spin-polarised, light settings) to 83 s (32 k-points, spin-polarised) on 4 vCPUs (AMD EPYC), summing to 7.6 min.", "r²SCAN+U single point, 25 runs (spin-polarised): from 10 s (30 atoms, 108 k-points, light settings) to 44 s (60 atoms, 54 k-points, light settings) on 16 vCPUs (AMD EPYC), summing to 10 min.", "r²SCAN+U search for the lowest filling of the orbitals, 2 runs (30 atoms, 18 k-points, spin-polarised, light settings): 22 s to 5.3 min each on 4 vCPUs (AMD EPYC).", "r²SCAN+U relaxation, 3 runs (30 atoms, 147 k-points, spin-polarised): from 25 s (6 steps) to 32 s (7 steps) on 16 vCPUs (AMD EPYC), summing to 83 s.", "r²SCAN+U single point with band energies, 4 runs (30 atoms, 324 k-points, spin-polarised): from 30 s (bands at 6 k-points) to 89 s (bands at 186 k-points) on 16 vCPUs (AMD EPYC), summing to 3.5 min.", "Together these used 4.9 vCPU-hours."]}}